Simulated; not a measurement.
{"series": "Grain boundaries in Nb (bcc): symmetric tilt about [1-10]", "what_changes": "the tilt angle, which is 0° on (001)", "about": "These values are gathered from the members' own records, and the series may have further members that aren't given here. A pair of members is compared in the methods that have both. The methods disagree on it if two put it in opposite orders, each by more than any stated margin, and it's otherwise too close to tell if one is within that margin. Signs are counted likewise. A percentage is null where the mean size is within the margin. Agreement between methods doesn't show that they're right.", "quantities": [{"quantity": "the boundary's energy, in J/m²", "methods_and_checks": ["DFT at 0 K in the DFT code, on the lowest form that a search with potentials found, but for any that was set aside. r²SCAN relaxed it, and PBEsol and RPBE are single points, scaled to their own bulk volumes. The parted faces keep the boundary's repeat, with no larger reconstruction, and may keep part of the boundary. This sort missed its lab check, of clean boundaries in metals. The median of three of our higher-energy boundaries stood for a polycrystal. The energies were measured hot, and ours are at 0 K. Works of separation are unchecked."], "members": [{"member": "16.1°, Σ51 (1 1 10)[1-10] symmetric tilt boundary", "r²SCAN": 0.807, "PBEsol": 0.896, "RPBE": 0.799}, {"member": "20.1°, Σ33 (118)[1-10] symmetric tilt boundary", "r²SCAN": 0.962, "PBEsol": 1.052, "RPBE": 0.937}, {"member": "26.5°, Σ19 (116)[1-10] symmetric tilt boundary", "r²SCAN": 1.129, "PBEsol": 1.235, "RPBE": 1.096}, {"member": "38.9°, Σ9 (114)[1-10] symmetric tilt boundary", "note": "Few or none of the search's random starts led straight to this form, so a lower one may well exist.", "r²SCAN": 1.199, "PBEsol": 1.307, "RPBE": 1.175}, {"member": "46.0°, Σ59 (3 3 10)[1-10] symmetric tilt boundary", "note": "The grains are distorted even in their middles (an atom's neighbours lie up to 0.13 Å from their places), so the two boundaries interact. ", "r²SCAN": 1.23, "PBEsol": 1.344, "RPBE": 1.209}, {"member": "50.5°, Σ11 (113)[1-10] symmetric tilt boundary", "r²SCAN": 1.134, "PBEsol": 1.176, "RPBE": 1.078}, {"member": "55.9°, Σ41 (338)[1-10] symmetric tilt boundary", "note": "The grains are distorted even in their middles (an atom's neighbours lie up to 0.14 Å from their places), so the two boundaries interact. ", "r²SCAN": 0.932, "PBEsol": 1.031, "RPBE": 0.913}, {"member": "70.5°, Σ3 (112)[1-10] symmetric tilt boundary", "r²SCAN": 0.239, "PBEsol": 0.27, "RPBE": 0.237}, {"member": "83.0°, Σ57 (558)[1-10] symmetric tilt boundary", "note": "The grains are distorted even in their middles (an atom's neighbours lie up to 0.13 Å from their places), so the two boundaries interact. ", "r²SCAN": 0.798, "PBEsol": 0.872, "RPBE": 0.783}, {"member": "86.6°, Σ17 (223)[1-10] symmetric tilt boundary", "r²SCAN": 0.929, "PBEsol": 1.005, "RPBE": 0.901}, {"member": "93.4°, Σ17 (334)[1-10] symmetric tilt boundary", "r²SCAN": 1.122, "PBEsol": 1.196, "RPBE": 1.075}, {"member": "99.4°, Σ43 (556)[1-10] symmetric tilt boundary", "note": "A lower candidate was set aside, since its grains had distorted to their middles or its relaxation hadn't ended.", "r²SCAN": 1.303, "PBEsol": 1.379, "RPBE": 1.231}, {"member": "109.5°, Σ3 (111)[1-10] symmetric tilt boundary", "r²SCAN": 1.384, "PBEsol": 1.437, "RPBE": 1.299}, {"member": "121.0°, Σ33 (554)[1-10] symmetric tilt boundary", "r²SCAN": 1.257, "PBEsol": 1.34, "RPBE": 1.202}, {"member": "129.5°, Σ11 (332)[1-10] symmetric tilt boundary", "r²SCAN": 1.083, "PBEsol": 1.176, "RPBE": 1.048}, {"member": "136.0°, Σ57 (774)[1-10] symmetric tilt boundary", "note": "With all its atoms free, the cleaved cell's thin grains or its second boundary changed, and r²SCAN's work of separation was 3.69 J/m². So the half of it around that boundary was held, which can leave the work a few per cent high.", "r²SCAN": 1.24, "PBEsol": 1.321, "RPBE": 1.192}, {"member": "141.1°, Σ9 (221)[1-10] symmetric tilt boundary", "r²SCAN": 1.252, "PBEsol": 1.329, "RPBE": 1.203}, {"member": "148.4°, Σ27 (552)[1-10] symmetric tilt boundary", "r²SCAN": 1.224, "PBEsol": 1.312, "RPBE": 1.17}, {"member": "153.5°, Σ19 (331)[1-10] symmetric tilt boundary", "note": "With all its atoms free, the cleaved cell's thin grains or its second boundary changed, and r²SCAN's work of separation was 3.72 J/m². So the half of it around that boundary was held, which can leave the work a few per cent high. The grains are distorted even in their middles (an atom's neighbours lie up to 0.13 Å from their places), so the two boundaries interact. ", "r²SCAN": 1.147, "PBEsol": 1.23, "RPBE": 1.103}, {"member": "157.2°, Σ51 (772)[1-10] symmetric tilt boundary", "note": "The grains are distorted even in their middles (an atom's neighbours lie up to 0.13 Å from their places), so the two boundaries interact. ", "r²SCAN": 1.056, "PBEsol": 1.132, "RPBE": 1.028}], "agreement": {"margin": 0.02, "all methods": {"on_each_member's_sign": {"agree": 20, "disagree": 0}, "on_each_pair's_order": {"agree": 169, "disagree": 0, "too_close_to_tell": 21}}, "PBEsol against r²SCAN": {"on_each_member's_sign": {"agree": 20, "disagree": 0}, "on_each_pair's_order": {"agree": 170, "disagree": 0, "too_close_to_tell": 20}, "mean_difference": 0.0806, "mean_absolute_difference_as_percent_of_the_mean_size": 7.5, "mean_absolute_difference_in_changes_between_members_as_percent_of_their_mean_size": 8.8}, "RPBE against r²SCAN": {"on_each_member's_sign": {"agree": 20, "disagree": 0}, "on_each_pair's_order": {"agree": 172, "disagree": 0, "too_close_to_tell": 18}, "mean_difference": -0.0374, "mean_absolute_difference_as_percent_of_the_mean_size": 3.5, "mean_absolute_difference_in_changes_between_members_as_percent_of_their_mean_size": 9.5}}}, {"quantity": "the work of separation, in J/m²", "methods_and_checks": ["DFT at 0 K in the DFT code, on the lowest form that a search with potentials found, but for any that was set aside. r²SCAN relaxed it, and PBEsol and RPBE are single points, scaled to their own bulk volumes. The parted faces keep the boundary's repeat, with no larger reconstruction, and may keep part of the boundary. This sort missed its lab check, of clean boundaries in metals. The median of three of our higher-energy boundaries stood for a polycrystal. The energies were measured hot, and ours are at 0 K. Works of separation are unchecked."], "members": [{"member": "16.1°, Σ51 (1 1 10)[1-10] symmetric tilt boundary", "r²SCAN": 4.24, "PBEsol": 4.48, "RPBE": 3.64}, {"member": "20.1°, Σ33 (118)[1-10] symmetric tilt boundary", "r²SCAN": 4.13, "PBEsol": 4.36, "RPBE": 3.54}, {"member": "26.5°, Σ19 (116)[1-10] symmetric tilt boundary", "r²SCAN": 3.98, "PBEsol": 4.2, "RPBE": 3.39}, {"member": "38.9°, Σ9 (114)[1-10] symmetric tilt boundary", "note": "Few or none of the search's random starts led straight to this form, so a lower one may well exist.", "r²SCAN": 3.89, "PBEsol": 4.09, "RPBE": 3.29}, {"member": "46.0°, Σ59 (3 3 10)[1-10] symmetric tilt boundary", "note": "The grains are distorted even in their middles (an atom's neighbours lie up to 0.13 Å from their places), so the two boundaries interact. ", "r²SCAN": 3.88, "PBEsol": 4.06, "RPBE": 3.27}, {"member": "50.5°, Σ11 (113)[1-10] symmetric tilt boundary", "r²SCAN": 3.99, "PBEsol": 4.22, "RPBE": 3.41}, {"member": "55.9°, Σ41 (338)[1-10] symmetric tilt boundary", "note": "The grains are distorted even in their middles (an atom's neighbours lie up to 0.14 Å from their places), so the two boundaries interact. ", "r²SCAN": 4.17, "PBEsol": 4.35, "RPBE": 3.56}, {"member": "70.5°, Σ3 (112)[1-10] symmetric tilt boundary", "r²SCAN": 4.81, "PBEsol": 5.03, "RPBE": 4.19}, {"member": "83.0°, Σ57 (558)[1-10] symmetric tilt boundary", "note": "The grains are distorted even in their middles (an atom's neighbours lie up to 0.13 Å from their places), so the two boundaries interact. ", "r²SCAN": 4.28, "PBEsol": 4.46, "RPBE": 3.67}, {"member": "86.6°, Σ17 (223)[1-10] symmetric tilt boundary", "r²SCAN": 4.16, "PBEsol": 4.34, "RPBE": 3.57}, {"member": "93.4°, Σ17 (334)[1-10] symmetric tilt boundary", "r²SCAN": 3.94, "PBEsol": 4.12, "RPBE": 3.37}, {"member": "99.4°, Σ43 (556)[1-10] symmetric tilt boundary", "note": "A lower candidate was set aside, since its grains had distorted to their middles or its relaxation hadn't ended.", "r²SCAN": 3.74, "PBEsol": 3.93, "RPBE": 3.2}, {"member": "109.5°, Σ3 (111)[1-10] symmetric tilt boundary", "r²SCAN": 3.64, "PBEsol": 3.83, "RPBE": 3.11}, {"member": "121.0°, Σ33 (554)[1-10] symmetric tilt boundary", "r²SCAN": 3.77, "PBEsol": 3.95, "RPBE": 3.22}, {"member": "129.5°, Σ11 (332)[1-10] symmetric tilt boundary", "r²SCAN": 3.89, "PBEsol": 4.07, "RPBE": 3.32}, {"member": "136.0°, Σ57 (774)[1-10] symmetric tilt boundary", "note": "With all its atoms free, the cleaved cell's thin grains or its second boundary changed, and r²SCAN's work of separation was 3.69 J/m². So the half of it around that boundary was held, which can leave the work a few per cent high.", "r²SCAN": 3.73, "PBEsol": 3.91, "RPBE": 3.17}, {"member": "141.1°, Σ9 (221)[1-10] symmetric tilt boundary", "r²SCAN": 3.67, "PBEsol": 3.84, "RPBE": 3.12}, {"member": "148.4°, Σ27 (552)[1-10] symmetric tilt boundary", "r²SCAN": 3.66, "PBEsol": 3.82, "RPBE": 3.12}, {"member": "153.5°, Σ19 (331)[1-10] symmetric tilt boundary", "note": "With all its atoms free, the cleaved cell's thin grains or its second boundary changed, and r²SCAN's work of separation was 3.72 J/m². So the half of it around that boundary was held, which can leave the work a few per cent high. The grains are distorted even in their middles (an atom's neighbours lie up to 0.13 Å from their places), so the two boundaries interact. ", "r²SCAN": 3.72, "PBEsol": 3.87, "RPBE": 3.17}, {"member": "157.2°, Σ51 (772)[1-10] symmetric tilt boundary", "note": "The grains are distorted even in their middles (an atom's neighbours lie up to 0.13 Å from their places), so the two boundaries interact. ", "r²SCAN": 3.76, "PBEsol": 3.9, "RPBE": 3.2}], "agreement": {"margin": 0.04, "all methods": {"on_each_member's_sign": {"agree": 20, "disagree": 0}, "on_each_pair's_order": {"agree": 165, "disagree": 0, "too_close_to_tell": 25}}, "PBEsol against r²SCAN": {"on_each_member's_sign": {"agree": 20, "disagree": 0}, "on_each_pair's_order": {"agree": 166, "disagree": 0, "too_close_to_tell": 24}, "mean_difference": 0.189, "mean_absolute_difference_as_percent_of_the_mean_size": 4.8, "mean_absolute_difference_in_changes_between_members_as_percent_of_their_mean_size": 9.8}, "RPBE against r²SCAN": {"on_each_member's_sign": {"agree": 20, "disagree": 0}, "on_each_pair's_order": {"agree": 168, "disagree": 0, "too_close_to_tell": 22}, "mean_difference": -0.576, "mean_absolute_difference_as_percent_of_the_mean_size": 14.6, "mean_absolute_difference_in_changes_between_members_as_percent_of_their_mean_size": 10.6}}}, {"quantity": "the excess volume, in Å³/Å²", "methods_and_checks": ["DFT at 0 K in the DFT code, on the lowest form that a search with potentials found, but for any that was set aside. r²SCAN relaxed it, and PBEsol and RPBE are single points, scaled to their own bulk volumes. The parted faces keep the boundary's repeat, with no larger reconstruction, and may keep part of the boundary. This sort missed its lab check, of clean boundaries in metals. The median of three of our higher-energy boundaries stood for a polycrystal. The energies were measured hot, and ours are at 0 K. Works of separation are unchecked."], "members": [{"member": "16.1°, Σ51 (1 1 10)[1-10] symmetric tilt boundary", "r²SCAN": 0.05}, {"member": "20.1°, Σ33 (118)[1-10] symmetric tilt boundary", "r²SCAN": 0.08}, {"member": "26.5°, Σ19 (116)[1-10] symmetric tilt boundary", "r²SCAN": 0.09}, {"member": "38.9°, Σ9 (114)[1-10] symmetric tilt boundary", "note": "Few or none of the search's random starts led straight to this form, so a lower one may well exist.", "r²SCAN": 0.09}, {"member": "46.0°, Σ59 (3 3 10)[1-10] symmetric tilt boundary", "note": "The grains are distorted even in their middles (an atom's neighbours lie up to 0.13 Å from their places), so the two boundaries interact. ", "r²SCAN": 0.11}, {"member": "50.5°, Σ11 (113)[1-10] symmetric tilt boundary", "r²SCAN": 0.16}, {"member": "55.9°, Σ41 (338)[1-10] symmetric tilt boundary", "note": "The grains are distorted even in their middles (an atom's neighbours lie up to 0.14 Å from their places), so the two boundaries interact. ", "r²SCAN": 0.19}, {"member": "70.5°, Σ3 (112)[1-10] symmetric tilt boundary", "r²SCAN": 0.03}, {"member": "83.0°, Σ57 (558)[1-10] symmetric tilt boundary", "note": "The grains are distorted even in their middles (an atom's neighbours lie up to 0.13 Å from their places), so the two boundaries interact. ", "r²SCAN": 0.06}, {"member": "86.6°, Σ17 (223)[1-10] symmetric tilt boundary", "r²SCAN": 0.07}, {"member": "93.4°, Σ17 (334)[1-10] symmetric tilt boundary", "r²SCAN": 0.08}, {"member": "99.4°, Σ43 (556)[1-10] symmetric tilt boundary", "note": "A lower candidate was set aside, since its grains had distorted to their middles or its relaxation hadn't ended.", "r²SCAN": 0.11}, {"member": "109.5°, Σ3 (111)[1-10] symmetric tilt boundary", "r²SCAN": 0.11}, {"member": "121.0°, Σ33 (554)[1-10] symmetric tilt boundary", "r²SCAN": 0.1}, {"member": "129.5°, Σ11 (332)[1-10] symmetric tilt boundary", "r²SCAN": 0.05}, {"member": "136.0°, Σ57 (774)[1-10] symmetric tilt boundary", "note": "With all its atoms free, the cleaved cell's thin grains or its second boundary changed, and r²SCAN's work of separation was 3.69 J/m². So the half of it around that boundary was held, which can leave the work a few per cent high.", "r²SCAN": 0.1}, {"member": "141.1°, Σ9 (221)[1-10] symmetric tilt boundary", "r²SCAN": 0.09}, {"member": "148.4°, Σ27 (552)[1-10] symmetric tilt boundary", "r²SCAN": 0.13}, {"member": "153.5°, Σ19 (331)[1-10] symmetric tilt boundary", "note": "With all its atoms free, the cleaved cell's thin grains or its second boundary changed, and r²SCAN's work of separation was 3.72 J/m². So the half of it around that boundary was held, which can leave the work a few per cent high. The grains are distorted even in their middles (an atom's neighbours lie up to 0.13 Å from their places), so the two boundaries interact. ", "r²SCAN": 0.12}, {"member": "157.2°, Σ51 (772)[1-10] symmetric tilt boundary", "note": "The grains are distorted even in their middles (an atom's neighbours lie up to 0.13 Å from their places), so the two boundaries interact. ", "r²SCAN": 0.1}]}]}